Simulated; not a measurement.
{"subject": "a clean grain boundary", "material": "HfO2 (monoclinic)", "boundary": "(-122) twin boundary", "method": "Plane-wave PAW DFT in our DFT code, at 0 K, without vibrations or spin–orbit coupling. The cell is a periodic bicrystal of 204 atoms, with two equivalent boundaries about 15 Å apart. r²SCAN relaxed its atoms (to 0.01 eV/Å, from a shaken start in place of the program's test for saddles) and its third vector, with the other two held at r²SCAN's bulk lattice. The boundary's energy is the bicrystal's excess over the perfect crystal, on the same k-points in the plane. The work of separation is the energy to part one boundary into two faces in the same repeat, so it has no plastic work and no larger reconstruction. The faces are as the cut leaves them, and may keep part of the boundary. r²SCAN relaxed the faces on a coarser mesh, and their energy is on the bicrystal's. The values in HSE06 and PBEsol are single points on r²SCAN's structures, scaled evenly to each method's own bulk volume. The bicrystal's mesh has 5 k-points (4 in HSE06), a Gaussian smearing of 0.01 eV is extrapolated to none, and the smooth cutoff's middle is 540 eV in r²SCAN, 510 eV in HSE06 and 510 eV in PBEsol. The search for lower electronic states was on for these energies.", "search": "Potentials only proposed the structures. 2,102 trials, many with annealing, varied the grains' slide and the boundary's number of atoms, in one coincidence cell alone, at the crystal's own composition. Most ran on the learned potential NEP89, and the learned potential PET-MAD ranked the best. The first two searches, which were independent, ended on the same energy. r²SCAN relaxed 5 candidates, and this is the lowest that ended soundly, or the simplest within 0.003 J/m² plus 0.7% of it. The cut is the weakest that the potential found among 47 from an anneal on formal charges.", "lab_check": "Too few measurements could be compared to pass or fail our energies of oxides' boundaries. The mean error of r²SCAN was 0.83 J/m² for 2 loosely measured polycrystals, MgO and Al₂O₃ (45% of their size). Two or three ordered boundaries stood for each.", "our_tests": "These are of samples from all our crystals. Of 62 boundaries searched again, about three times as long and from other seeds, 4 fell by 3 to 5% in energy and no other by over 1%. In 30, grains 1.7 times as thick changed the energy by 1.3% on average (at most 6.5%), and the excess volume by 0.03 Å (10% of its mean). Relaxing 13 again, with no symmetry and the program's own tolerances and test for saddles, left 12 within 0.5%, while one grain of the other transformed. On six, VASP's r²SCAN was within 3% of our DFT code's in the work of separation, and in the energy within 4%, or 0.003 J/m² for a twin of 0.02.", "doubts": ["Its work of separation is an upper bound, as a larger repeat or a further search may find a weaker cut."], "geometry": {"relation": "The upper grain is the lower one turned by 180° about the boundary's normal.", "disorientation_deg": 92, "lower_grain's_directions": {"x": "[01-1]"}, "r²SCAN_lattice_constants_A": [5.113, 5.182, 5.295], "r²SCAN_beta_deg": 99.5, "space_group": "P2₁/c", "in_series": ["twins by 180° about the boundary's normal"]}, "boundary_energy_J_m2": {"r²SCAN": 1.038, "HSE06": 1.054, "PBEsol": 0.983}, "work_of_separation_J_m2": {"r²SCAN": 2.04, "HSE06": 1.76, "PBEsol": 1.9}, "agreement": "The methods agree on the sign of the boundary's energy, and span 7% of r²SCAN's value. The methods agree on the sign of the work of separation, and span 14% of r²SCAN's value.", "r²SCAN_plain_faces": {"about": "r²SCAN relaxed the perfect crystal's slab, 14 Å thick or more and in its smallest repeat, at the flat cut on this plane that the potential found weakest. Where the grains' planes differ, it's the mean of their two slabs. Those faces may be polar, and then lie far above the reconstructed ones that a real crystal would have. The work to those faces is the work of that cleaving less the boundary's energy.", "work_of_cleaving_the_perfect_crystal_J_m2": 3.56, "work_of_separation_to_those_faces_J_m2": 2.52}, "r²SCAN_form": {"about": "A bond joins unlike atoms within 2.81 Å, so any between like atoms go uncounted. An atom is disturbed if its nearest shells, of twelve or more atoms, lie, as a root mean square, over a tenth of the shortest bond from their places in either grain. A hole's radius is the distance from its middle to the nearest nucleus. Counts are for one boundary.", "excess_volume_A3_per_A2": -0.02, "repeat_in_coincidence_cells": 1, "repeat's_area_A2": 77.0, "the_boundary's_plane_is": "no mirror or glide plane", "disturbed_atoms_per_nm2": 42.8, "net_bonds_missing_per_nm2": -1.3, "bonds_cut_in_separation_per_nm2": 20.8, "shortest_distances_A": {"bicrystal": {"Hf–Hf": 3.13, "Hf–O": 1.94, "O–O": 2.41}, "bulk": {"Hf–Hf": 3.31, "Hf–O": 2.04, "O–O": 2.53}}, "roomiest_hole's_radius_A": {"bicrystal": 2.15, "bulk": 2.03}}, "r²SCAN_sites": {"about": "The 12 most disturbed of the boundary's unlike sites, and then the bulk's. The bulk's charges and moments are each element's mean.", "columns": ["element", "height_over_the_boundary_A", "in_each_repeat", "bonds", "shortest_bond_A", "mean_bond_A", "voronoi_volume_A3", "bader_charge_e"], "rows": [["O", 0.08, 1, 4, 2.01, 2.33, 12.1, -1.33], ["Hf", 0.05, 1, 6, 1.94, 2.07, 9.2, 2.68], ["O", 0.0, 1, 3, 2.13, 2.28, 15.4, -1.37], ["O", 0.13, 1, 4, 2.09, 2.12, 10.6, -1.36], ["O", 0.11, 1, 3, 2.05, 2.07, 13.6, -1.34], ["O", -2.27, 1, 3, 1.99, 2.09, 12.4, -1.32], ["Hf", 0.11, 1, 7, 2.05, 2.15, 9.1, 2.78], ["O", 2.41, 1, 3, 2.0, 2.08, 12.4, -1.32], ["O", 0.12, 1, 4, 2.15, 2.23, 13.1, -1.39], ["O", 0.18, 1, 3, 1.94, 2.06, 12.6, -1.32], ["O", 0.15, 1, 4, 2.11, 2.19, 12.4, -1.38], ["O", 0.13, 1, 4, 2.11, 2.2, 12.5, -1.4], ["Hf", "bulk", null, 7, 2.04, 2.15, 9.2, 2.73], ["O", "bulk", null, 4, 2.14, 2.2, 12.2, -1.36], ["O", "bulk", null, 3, 2.04, 2.08, 13.2, -1.36]]}, "band_edges_eV": {"about": "The bicrystal's levels are of its sampled k-points alone, which can miss their extremes by tenths of an eV, and a level within about 0.05 eV of an edge can't be told from it. The grains' edges are the perfect crystal's, aligned by the potentials at the atoms in their middles, and where the grains differ, the edge nearer to midgap is taken, and their offset alone narrows the cell's gap. A level beyond its edge, or a gap wider than the crystal's, comes from that sampling or the thin grains, and means only that no level was found in the gap there.", "r²SCAN": {"gap": 4.37, "the_perfect_crystal's_gap": 4.59, "highest_filled_level_over_the_valence_edge": 0.04, "lowest_empty_level_over_the_conduction_edge": 0.07, "upper_grain's_edges_over_the_lower's": -0.25}, "HSE06": {"gap": 5.45, "the_perfect_crystal's_gap": 5.68, "highest_filled_level_over_the_valence_edge": 0.03, "lowest_empty_level_over_the_conduction_edge": 0.08, "upper_grain's_edges_over_the_lower's": -0.27}, "PBEsol": {"gap": 3.83, "the_perfect_crystal's_gap": 3.97, "highest_filled_level_over_the_valence_edge": 0.01, "lowest_empty_level_over_the_conduction_edge": 0.11, "upper_grain's_edges_over_the_lower's": -0.24}}, "r²SCAN_structure": {"about": "The relaxed bicrystal, in Cartesian Å. One boundary lies at z = 15.25, and the other at about 1.", "cell": [[7.409, 0.0, 0.0], [2.582, 10.399, 0.0], [0.699, -4.402, 30.497]], "atoms": ["Hf 3.32 -0.05 0.81", "O 5.08 1.27 0.92", "O 3.93 9.63 0.95", "O 7.67 9.25 0.97", "O 6.16 4.07 0.97", "O 2.60 4.42 0.98", "O 2.52 1.87 0.99", "Hf 6.81 0.17 0.99", "Hf 0.87 3.14 1.00", "O 2.43 7.60 1.02", "Hf 4.22 3.00 1.05", "O 7.14 6.66 1.10", "O 7.47 1.76 2.29", "Hf 3.67 8.11 2.58", "O 4.39 6.20 2.58", "O 5.67 8.87 2.64", "Hf 7.77 7.97 2.64", "O 8.15 4.23 2.82", "O 9.43 9.48 2.85", "Hf 6.13 5.09 2.88", "O 4.41 3.71 2.93", "Hf 2.69 5.06 3.25", "O 3.80 0.90 3.30", "O 1.94 6.90 3.37", "O 6.79 6.62 3.96", "Hf 7.91 2.41 4.21", "O 1.27 0.55 4.49", "O 2.42 3.27 4.53", "Hf 4.50 2.30 4.54", "O 6.27 3.79 4.55", "Hf 3.03 -0.51 4.59", "O 7.61 8.95 4.62", "O 3.86 8.45 4.62", "O 6.22 1.26 4.79", "Hf 6.98 -0.63 5.01", "O 3.33 5.53 5.13", "O 3.67 0.94 5.90", "Hf 7.35 7.20 5.93", "O 8.12 5.31 6.19", "Hf 3.96 7.11 6.29", "O 9.30 7.99 6.32", "O 5.70 8.52 6.35", "O 8.06 2.78 6.40", "O 4.44 3.30 6.47", "O 5.67 6.00 6.50", "Hf 2.40 4.19 6.50", "Hf 6.41 4.11 6.76", "O 7.47 -0.05 6.90", "O 3.10 5.71 7.68", "Hf 4.16 1.54 7.82", "O 4.94 -0.34 8.03", "Hf 8.18 1.46 8.08", "O 6.12 2.34 8.13", "O 7.50 7.52 8.15", "O 2.49 2.88 8.20", "O 3.87 8.06 8.22", "Hf 9.22 8.94 8.27", "O 2.47 0.34 8.32", "Hf 5.83 8.86 8.53", "O 6.89 4.69 8.67", "O 7.35 0.05 9.44", "Hf 3.58 6.29 9.58", "Hf 7.59 6.21 9.85", "O 4.32 4.40 9.85", "O 5.55 7.10 9.87", "O 9.34 7.62 9.95", "O 4.29 1.88 10.00", "O 8.09 2.41 10.03", "Hf 6.03 3.29 10.06", "O 1.87 5.09 10.16", "Hf 2.64 3.20 10.42", "O 3.73 -0.94 10.45", "O 6.66 4.86 11.22", "Hf 7.84 0.63 11.34", "O 1.18 -1.26 11.55", "O 6.13 1.95 11.73", "O 2.38 1.45 11.73", "Hf 4.38 0.51 11.76", "O 3.72 6.61 11.79", "Hf 5.49 8.10 11.81", "O 7.57 7.13 11.82", "O 6.14 -0.55 11.86", "Hf 9.49 7.99 12.14", "O 3.20 3.78 12.39", "O 8.05 3.50 12.98", "O 3.61 -0.90 13.05", "Hf 7.30 5.34 13.10", "O 5.58 6.69 13.42", "Hf 3.86 5.31 13.47", "O 7.97 0.92 13.50", "O 9.24 6.17 13.52", "Hf 2.22 2.43 13.70", "O 4.32 1.53 13.71", "O 5.60 4.20 13.77", "Hf 6.32 2.29 13.77", "O 7.34 -1.76 14.06", "O 2.85 3.74 15.25", "Hf 5.77 7.40 15.30", "O 7.56 2.80 15.33", "Hf 9.12 7.25 15.35", "Hf 8.00 -0.17 15.36", "O 4.89 -1.87 15.36", "O 7.39 5.98 15.37", "O 3.83 6.33 15.38", "O 2.32 1.15 15.38", "O 6.06 0.77 15.40", "O 2.33 -1.27 15.43", "Hf 4.09 0.05 15.54", "O 7.30 -1.69 16.65", "Hf 6.37 2.43 16.90", "Hf 2.22 2.58 16.92", "O 5.61 4.34 16.97", "O 4.34 1.70 17.01", "O 9.27 6.26 17.22", "O 7.99 1.04 17.23", "O 5.64 6.86 17.27", "Hf 3.92 5.50 17.31", "Hf 7.32 5.49 17.59", "O 3.73 -0.68 17.60", "O 8.06 3.64 17.66", "O 3.20 3.93 18.28", "Hf 6.93 -2.24 18.57", "Hf 2.96 -2.12 18.86", "O 6.17 -0.39 18.89", "O 7.59 7.32 18.89", "O 3.78 6.80 18.92", "O 2.43 1.62 18.97", "Hf 4.44 0.73 18.98", "O 6.17 2.12 18.99", "O 1.24 -1.08 19.10", "Hf 7.89 0.81 19.35", "O 6.72 5.02 19.49", "O 3.74 -0.75 20.22", "Hf 2.68 3.38 20.26", "O 9.33 5.27 20.54", "Hf 6.08 3.46 20.65", "O 8.14 2.58 20.68", "O 4.33 2.06 20.72", "O 6.81 -2.61 20.76", "O 5.59 7.29 20.79", "O 4.36 4.57 20.80", "Hf 7.63 6.38 20.84", "Hf 3.63 6.46 21.13", "O 7.43 0.22 21.27", "O 6.91 4.87 22.03", "Hf 3.29 -1.36 22.14", "O 2.52 0.52 22.42", "Hf 6.69 -1.28 22.43", "O 1.34 -2.17 22.48", "O 2.55 3.06 22.51", "O 4.94 -2.70 22.52", "O 6.18 2.51 22.58", "Hf 8.24 1.64 22.63", "O 4.99 -0.17 22.64", "Hf 4.22 1.72 22.90", "O 3.17 5.86 23.01", "O 7.52 0.13 23.83", "Hf 6.47 4.28 23.94", "O 5.70 6.16 24.21", "Hf 9.86 4.35 24.21", "O 4.51 3.48 24.26", "O 3.17 -1.70 24.33", "O 8.13 2.94 24.34", "O 6.77 -2.23 24.36", "Hf 1.41 -3.12 24.41", "O 8.17 5.48 24.42", "Hf 4.82 -3.04 24.71", "O 3.78 1.13 24.82", "O 3.25 5.78 25.57", "Hf 7.06 -0.46 25.72", "Hf 3.06 -0.38 26.00", "O 6.32 1.42 26.04", "O 5.10 -1.29 26.06", "O 1.30 -1.79 26.08", "O 6.35 3.94 26.13", "O 2.54 3.41 26.17", "Hf 4.61 2.53 26.20", "O 8.77 0.73 26.31", "Hf 8.01 2.62 26.58", "O 4.36 -3.65 26.63", "O 3.97 0.98 27.36", "Hf 10.20 5.19 27.49", "O 6.87 -3.32 27.75", "O 4.52 3.88 27.86", "Hf 6.25 5.26 27.86", "O 8.26 4.38 27.88", "O 6.91 -0.80 27.92", "O 3.10 -1.32 27.96", "O 1.94 -4.02 27.96", "Hf 5.15 -2.28 27.99", "Hf 1.18 -2.16 28.28", "O 7.49 2.07 28.57", "O 2.63 2.36 29.19", "O 4.38 -3.72 29.25", "Hf 3.37 0.51 29.26", "Hf 6.77 0.50 29.54", "O 5.05 -0.86 29.58", "O 10.11 4.95 29.62", "O 8.82 -0.26 29.62", "O 6.35 4.30 29.83", "O 5.08 1.65 29.87", "Hf 8.47 3.42 29.93", "Hf 4.32 3.57 29.94", "O 8.21 -2.72 30.19"]}, "run_times": ["search for the boundary's low forms, on the learned potential NEP89 (in LAMMPS) and the learned potential PET-MAD, 2 runs: 2,121 to 2,247 s each on 16 vCPUs (AMD EPYC).", "r²SCAN relaxation of the bulk, in our DFT code (12 atoms): 27 s on 16 vCPUs (AMD EPYC).", "r²SCAN relaxation of one form of the boundary, with single points of it and of the perfect crystal, in our DFT code, 5 runs (204 to 216 atoms): 413 to 804 s each on 16 vCPUs (AMD EPYC, AMD EPYC 9755, Intel Xeon, Intel Xeon Platinum 8375C).", "r²SCAN single points of the bicrystal and the perfect crystal, in our DFT code (204 atoms): 1,161 s on 32 vCPUs (Intel Xeon).", "search for the weakest cut, on the learned potential PET-MAD (204 atoms): 472 s on 16 vCPUs (AMD EPYC).", "r²SCAN relaxation and single point of the cleaved cell, in our DFT code, 2 runs (204 atoms): 1,030 to 1,165 s each on 32 vCPUs (AMD EPYC 9755, Intel Xeon).", "search for the weakest cut, by annealing on formal charges and then on the learned potential PET-MAD (204 atoms): 233 s on 16 vCPUs (AMD EPYC).", "r²SCAN relaxation and single point of the cleaved cell, in our DFT code (204 atoms): 45 s on one H100.", "HSE06 relaxation of the bulk, in our DFT code (12 atoms): 187 s on 16 vCPUs (AMD EPYC).", "HSE06 single points of the bicrystal and the perfect crystal, in our DFT code (204 atoms): 171 s on one H100.", "HSE06 single point of the cleaved cell, in our DFT code (204 atoms): 170 s on one H100.", "PBEsol relaxation of the bulk, in our DFT code (12 atoms): 27 s on 16 vCPUs (AMD EPYC).", "PBEsol single points of the bicrystal and the perfect crystal, in our DFT code (204 atoms): 277 s on 16 vCPUs (AMD EPYC).", "PBEsol single point of the cleaved cell, in our DFT code (204 atoms): 19 s on one H100.", "search for the perfect crystal's weakest flat cut, on the learned potential PET-MAD (96 atoms): 364 s on 8 vCPUs (AMD EPYC).", "r²SCAN relaxation and single point of the cleaved cell, in our DFT code (96 atoms): 238 s on 16 vCPUs (AMD EPYC)."]}